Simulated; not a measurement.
{"formula": "Pd3Bi", "space_group": "Pmma", "property": "surface energy and work function", "of": {"face": "(0 0 1)", "terminations": ["PdBi, with 4 Pd at 0.73 Å beneath it as cut", "2 Pd, with Pd2Bi2 at 0.79 Å beneath it as cut"]}, "method": {"name": "r²SCAN on a slab", "program": "dft", "known_error": "In our r²SCAN tests, work functions were 0.2 eV too low on average and up to 0.7 (37 faces of 16 crystals), and five elements' mean surface energies within 21% of measurement; compounds' are untested."}, "notes": ["The surface stress is rough: in our test on one face of a metal, it went from 0.8 to 1.9 N/m with the mesh and the thickness.", "The cut breaks 21.8 Pd–Bi (2.85 to 2.97 Å) and 21.8 Pd–Pd (2.85 to 2.96 Å) bonds per nm², for the two new faces together.", "The slab's two sides differ, so its energy and stress are their means, and any pair of numbers is in the order of the terminations.", "The slab is bare and stoichiometric. A learned potential (PET-OMat) chose its cut and starting positions, from which r²SCAN relaxed it, with its middle held. A reconstruction may have been missed, and no other thickness was tried.", "The values leave out spin–orbit coupling."], "values": {"mean_surface_energy_J_per_m2": 0.95, "work_function_eV": [4.65, 4.62], "mean_tensile_surface_stress_averaged_over_directions_N_per_m": 1.7, "outer_atoms_move_out_from_slab_middle_A": [{"Bi": -0.04, "Pd": -0.23}, {"Pd": -0.28}]}, "structure": {"cell": {"a": 9.483, "b": 5.802, "c": 5.023}, "sites": [["Pd", "2a", 0, 0, 0], ["Pd", "2f", 0.25, 0.5, 0.356], ["Pd", "4h", 0, 0.2495, 0.5], ["Pd", "4k", 0.25, 0.2497, 0.843], ["Bi", "2b", 0, 0.5, 0], ["Bi", "2e", 0.25, 0, 0.3537]], "relaxed_in": "r²SCAN", "starting_structure": "a calculated one from the Materials Project", "slab": {"atoms": 48, "thickness_A": 15.1, "surface_cell": {"a": 5.8, "b": 9.48, "gamma": 90.0}}}, "ground_state": {"method": "r²SCAN", "program": "dft", "energy_above_hull_meV_per_atom": 0, "magnetic_order": "none"}, "notes_on_the_results": {"notes": ["Another cut of this face gives 1.02 J/m², as the mean of its two sides."]}, "run_times": {"this_property": ["The learned potential PET-OMat, first guess at the structure, which DFT may not use (16 atoms): 10 s on 4 vCPUs (AMD EPYC).", "The learned potential PET-OMat, screening and relaxations of candidate slabs, 3 runs (at most 112 atoms): from 54 s (1 face) to 5.0 min (13 faces) on 16 vCPUs (AMD EPYC), summing to 7.3 min.", "r²SCAN relaxation in a fixed cell, 2 runs (cell with vacuum, 4 steps): 82 s (48 atoms, 28 k-points) and 94 s (32 atoms, 56 k-points) on 16 vCPUs (AMD EPYC).", "r²SCAN single point, 4 runs: from 86 s (16 atoms, 770 k-points) to 4.9 min (32 atoms, 110 k-points, cell with vacuum) on 4 vCPUs, summing to 12 min.", "r²SCAN relaxation in a fixed cell, 4 runs (cell with vacuum, 4 steps): from 57 s (32 atoms, 32 k-points) to 3.0 min (96 atoms, 14 k-points) on 16 vCPUs (AMD EPYC), summing to 6.5 min.", "r²SCAN single point, 6 runs: from 31 s (16 atoms, 792 k-points) to 3.8 min (96 atoms, 30 k-points, cell with vacuum) on 16 vCPUs (AMD EPYC), summing to 8.5 min.", "Together these used 7.6 vCPU-hours.", "These runs were for 6 cuts of its faces together."]}}